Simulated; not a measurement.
{"formula": "TaSi2", "space_group": "P6_422", "property": "relaxed structure and ground state", "method": {"name": "r²SCAN+rVV10", "program": "dft", "spin_orbit_shift_from": {"band gap": "r²SCAN+rVV10+SOC", "formation energy": "r²SCAN+rVV10+SOC"}, "in_general": "The crystal is relaxed with density functional theory in a plane-wave PAW code, using r²SCAN+rVV10, with spin. That is r²SCAN, a meta-GGA functional, with the nonlocal rVV10 term for dispersion forces. DFT starts from a learned potential's guess (PET-MAD or PET-OMat) where that lies near the starting structure, and from the starting structure too where the guess goes far. A few collinear magnetic orders are tried wherever a moment survives, and the relaxation keeps the starting symmetry unless such an order lowers it. All this is at 0 K, for perfectly ordered crystals, without zero-point energy, spin–orbit coupling or a Hubbard U."}, "structure": {"cell": {"a": 4.77, "c": 6.548}, "sites": [["Ta", "3c", 0.5, 0, 0], ["Si", "6i", 0.1584, 0.3168, 0]], "relaxed_in": "r²SCAN+rVV10", "starting_structure": "a measured one from the Crystallography Open Database", "before_relaxation": {"space_group": "P6_422", "cell": {"a": 4.784, "c": 6.57}, "sites": [["Ta", "3c", 0.5, 0, 0], ["Si", "6i", 0.159, 0.318, 0]]}}, "values": {"volume_Å3_per_atom": 14.34, "density_g_per_cm3": 9.16, "formation_energy_eV_per_atom": -0.486, "cohesive_energy_eV_per_atom": 6.48, "band_gap_eV": 0.0, "formation_energy_with_spin_orbit_eV_per_atom": -0.483, "band_gap_with_spin_orbit_eV": 0.0, "magnetic_order": "none"}, "measured": ["Measured at an unlisted temperature: a = 4.784 Å and c = 6.570 Å (Materials Research Society Symposia Proceedings 646 N4.3.1, 2001; COD 1532207). The relaxed volume is 0.9% smaller. In the measured cell, the relaxed fractional coordinates put every atom within 0.01 Å of its measured place."], "notes_on_the_results": {"notes": ["Relaxed TaSi₂: space group P6_422, 9 atoms in the primitive cell, 14.34 Å³ per atom, 9.16 g/cm³", "Neighbours: Ta has 10 Si (4 at 2.60, 4 at 2.72 and 2 at 2.82 Å) and 4 Ta at 3.23 Å. Si has 5 Si (2 at 2.54, 1 at 2.62 and 2 at 2.83 Å) and 5 Ta (2 at 2.60, 2 at 2.72 and 1 at 2.82 Å).", "Formation energy: −0.486 eV per atom, from bcc Ta (space group Im-3m) and Si (space group Fd-3m).", "Cohesive energy: 6.48 eV per atom, from free atoms. The elements' own are Ta 8.34, Si 4.82. The calculated values leave out spin–orbit coupling.", "Magnetism: no moments. No lower state came from starting with parallel spins.", "Band gap (r²SCAN+rVV10): none, so it is a metal. The density of states at the Fermi level, averaged over about 0.1 eV, is 0.31 per eV per atom.", "In r²SCAN+rVV10 it is a metal with spin–orbit coupling and without it. The coupling hardly changes the density of states at the Fermi level.", "In r²SCAN+rVV10 the coupling raises the formation energy by 0.003 eV per atom, to −0.483."]}, "run_times": {"this_calculation": ["r²SCAN+rVV10 single point, 5 runs (9 atoms): from 6 s (384 k-points, light settings) to 11 s (968 k-points) on 4 vCPUs (AMD EPYC), summing to 42 s.", "r²SCAN+rVV10 relaxation (9 atoms, 384 k-points, 5 steps): 6 s on 16 vCPUs (AMD EPYC).", "r²SCAN+rVV10 single point with band energies (9 atoms, 384 k-points, bands at 152 k-points): 7 s on 16 vCPUs (AMD EPYC).", "r²SCAN+rVV10 single point with density of states (9 atoms, 180 k-points, 1,440-point k-mesh for the density of states): 9 s on 4 vCPUs (AMD EPYC).", "r²SCAN+rVV10+SOC single point with density of states (9 atoms, 180 k-points, 1,440-point k-mesh for the density of states): 12 s on 16 vCPUs (AMD EPYC).", "Together these used 10 vCPU-minutes."]}}